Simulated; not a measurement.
{"formula": "Tm2Cu(SO4)2(TeO3)2", "space_group": "P-1", "property": "phonon spectrum", "method": {"name": "harmonic phonons by finite displacements in r²SCAN", "program": "Our DFT code for the forces and phonopy 4.13 for the interpolation, with our own scripts for the force constants and sums", "known_error": "In our tests of r²SCAN on magnetic insulators, mostly with a U, the highest optical frequency at Γ, without any longitudinal shift, was typically 1% from the measured one and at worst 35% (17 crystals), and the entropy, which lacks the spins' part, up to 22% too low (4)."}, "notes": ["The force constants are from frozen waves at 8 distinct wavevectors, on a superlattice that is at least 10 Å across.", "The LO–TO splitting is from Born charges and ε∞ found by perturbation theory in our DFT code with PBEsol+U, on the crystal as relaxed in PBEsol+U, with a U of 7 eV on Cu, so the longitudinal modes and the highest frequency are less sure than the rest.", "The optical frequencies at Γ are without the shift of the longitudinal modes.", "The sums over the modes are given whether or not the crystal survives to each temperature, and leave out anharmonicity, thermal expansion and the spins' part.", "The sums also lack the part of the 4f electrons that are held in the core.", "An instability between the calculated wavevectors could be missed, as could a weak one to a uniform strain.", "The Debye temperature is that of a Debye spectrum with the same mean frequency, and can lie far from the usual one, which rests on the sound waves.", "The dispersion's lines are in the reciprocal axes of the conventional cell, and run from Γ up to the wave that doubles the primitive cell. A point with * is interpolated, which is least sure for the lowest branches, and can make a real mode imaginary. At ζ = 0 the longitudinal modes have their shift for that direction.", "Wavevectors q are in the reciprocal axes of the conventional cell.", "Our tests of these vibrations against measurement had no crystal with a partly filled 4f shell in the core.", "The values leave out spin–orbit coupling.", "The remaining notes are on the crystal's structure and ground state.", "Tm is calculated as trivalent, with its 4f electrons held in the core, so their moment and levels are left out. Its PAW file is pslibrary's, regenerated with an added f projector that was set by agreement with VASP.", "Tm's empty 4f level may really lie below the conduction band, and narrow the gap.", "The ground state's values with spin–orbit coupling are our DFT code's without it, plus the changes that VASP finds in r²SCAN, since our DFT code can't add it with our PAW files that hold 4f electrons in the core.", "r²SCAN can choose the wrong magnetic order, or give one to a crystal that really has none."], "caution": "The crystal's structure or ground state is in some doubt; see the notes after the results.", "values": {"has_imaginary_modes": false, "highest_frequency_cm-1": 1246, "optical_frequencies_at_gamma_cm-1": [76, 92, 95, 102, 107, 118, 125, 130, 138, 139, 152, 158, 165, 168, 173, 180, 189, 192, 194, 200, 209, 213, 215, 227, 232, 257, 273, 285, 319, 332, 371, 394, 398, 431, 439, 448, 463, 493, 498, 499, 578, 592, 598, 599, 614, 626, 661, 662, 695, 707, 752, 772, 996, 1012, 1056, 1089, 1116, 1125, 1178, 1186], "highest_longitudinal_frequency_at_gamma_cm-1": 1246, "frequencies_at_zone_boundary_cm-1": {"q = (0, 1/2, 1/2)": [40, 52, 56, 81, 88, 95, 98, 115, 118, 129, 136, 138, 147, 149, 150, 160, 164, 165, 178, 184, 192, 195, 203, 215, 216, 225, 232, 236, 257, 281, 284, 327, 336, 368, 393, 403, 431, 440, 447, 459, 493, 495, 524, 578, 593, 598, 608, 617, 628, 663, 670, 696, 708, 770, 773, 996, 1012, 1061, 1091, 1116, 1125, 1179, 1244], "q = (0, 1/2, 0)": [40, 53, 58, 66, 92, 95, 96, 106, 124, 125, 134, 139, 140, 151, 160, 164, 173, 173, 177, 180, 196, 201, 206, 210, 214, 216, 219, 228, 262, 276, 290, 333, 346, 359, 406, 417, 418, 436, 438, 485, 488, 499, 500, 586, 589, 597, 603, 627, 638, 662, 666, 706, 719, 749, 775, 1002, 1010, 1087, 1097, 1118, 1127, 1165, 1204], "q = (0, 0, 1/2)": [53, 60, 67, 72, 76, 94, 104, 116, 116, 127, 130, 138, 142, 143, 156, 162, 164, 172, 173, 180, 191, 196, 205, 208, 223, 226, 226, 239, 265, 277, 292, 330, 334, 362, 412, 413, 420, 435, 438, 484, 491, 493, 502, 586, 588, 595, 599, 630, 638, 664, 667, 701, 710, 758, 781, 1003, 1010, 1073, 1089, 1114, 1127, 1182, 1217], "q = (1/2, 1/2, 1/2)": [60, 71, 75, 84, 93, 98, 102, 112, 125, 127, 133, 138, 139, 150, 155, 163, 166, 170, 170, 186, 186, 208, 210, 218, 219, 222, 225, 251, 262, 274, 292, 294, 337, 355, 409, 419, 420, 440, 458, 465, 479, 496, 517, 585, 591, 595, 597, 638, 650, 663, 664, 677, 744, 758, 760, 1000, 1008, 1058, 1086, 1145, 1164, 1177, 1179], "q = (1/2, 0, 0)": [64, 72, 75, 88, 99, 106, 110, 111, 125, 127, 127, 132, 133, 152, 156, 161, 162, 169, 183, 184, 195, 196, 207, 214, 219, 224, 228, 249, 259, 272, 292, 303, 333, 356, 408, 414, 419, 440, 462, 465, 479, 498, 513, 587, 591, 598, 598, 638, 655, 664, 665, 677, 739, 760, 762, 1000, 1008, 1058, 1085, 1140, 1166, 1175, 1185], "q = (1/2, 0, 1/2)": [68, 74, 75, 84, 85, 94, 102, 110, 116, 119, 131, 133, 145, 146, 158, 163, 166, 173, 173, 183, 191, 201, 209, 217, 221, 225, 234, 254, 262, 275, 289, 296, 335, 385, 390, 402, 428, 435, 459, 464, 489, 495, 515, 582, 593, 596, 601, 637, 640, 656, 666, 704, 736, 749, 766, 1002, 1006, 1058, 1078, 1143, 1164, 1170, 1194], "q = (1/2, 1/2, 0)": [74, 78, 79, 83, 100, 101, 105, 105, 114, 121, 132, 133, 135, 146, 154, 167, 169, 171, 180, 181, 191, 200, 206, 209, 222, 228, 228, 253, 263, 274, 294, 296, 335, 379, 389, 406, 431, 435, 464, 466, 484, 499, 505, 582, 592, 596, 597, 637, 640, 658, 670, 701, 734, 753, 762, 1002, 1006, 1059, 1078, 1148, 1167, 1169, 1184]}, "dispersion_cm-1": {"(ζ, 0, 0)": {"ζ = 0": [0, 0, 0, 76, 92, 96, 103, 107, 118, 125, 130, 139, 144, 152, 158, 168, 173, 176, 180, 189, 192, 195, 200, 209, 215, 224, 232, 233, 262, 273, 308, 323, 332, 371, 394, 399, 431, 439, 463, 466, 495, 498, 509, 579, 592, 599, 599, 622, 626, 662, 669, 707, 733, 752, 772, 996, 1012, 1056, 1089, 1116, 1162, 1178, 1193], "ζ = 1/4*": [41, 46, 64, 84, 92, 98, 106, 114, 123, 126, 129, 137, 141, 143, 155, 165, 171, 174, 175, 183, 193, 197, 203, 212, 218, 221, 231, 249, 270, 275, 288, 308, 337, 366, 401, 403, 427, 440, 462, 467, 485, 496, 514, 582, 593, 596, 600, 629, 637, 664, 667, 696, 740, 751, 770, 998, 1010, 1056, 1088, 1127, 1169, 1174, 1188], "ζ = 1/2": [64, 72, 75, 88, 99, 106, 110, 111, 125, 127, 127, 132, 133, 152, 156, 161, 162, 169, 183, 184, 195, 196, 207, 214, 219, 224, 228, 249, 259, 272, 292, 303, 333, 356, 408, 414, 419, 440, 462, 465, 479, 498, 513, 587, 591, 598, 598, 638, 655, 664, 665, 677, 739, 760, 762, 1000, 1008, 1058, 1085, 1140, 1166, 1175, 1185]}, "(0, ζ, 0)": {"ζ = 0": [0, 0, 0, 76, 92, 96, 103, 107, 118, 130, 134, 139, 142, 152, 158, 165, 168, 173, 183, 192, 194, 200, 203, 211, 215, 218, 228, 232, 259, 273, 291, 332, 350, 371, 398, 403, 431, 439, 448, 463, 493, 498, 504, 579, 592, 599, 604, 626, 638, 662, 664, 707, 719, 753, 772, 1000, 1012, 1089, 1092, 1116, 1125, 1178, 1193], "ζ = 1/4*": [26, 32, 50, 72, 80, 92, 102, 115, 122, 125, 131, 137, 144, 153, 158, 166, 167, 172, 182, 186, 196, 203, 203, 210, 213, 215, 225, 230, 260, 275, 290, 333, 348, 364, 403, 408, 425, 438, 442, 473, 494, 495, 503, 582, 592, 596, 604, 627, 638, 661, 666, 707, 719, 751, 774, 1001, 1011, 1087, 1095, 1116, 1127, 1171, 1200], "ζ = 1/2": [40, 53, 58, 66, 92, 95, 96, 106, 124, 125, 134, 139, 140, 151, 160, 164, 173, 173, 177, 180, 196, 201, 206, 210, 214, 216, 219, 228, 262, 276, 290, 333, 346, 359, 406, 417, 418, 436, 438, 485, 488, 499, 500, 586, 589, 597, 603, 627, 638, 662, 666, 706, 719, 749, 775, 1002, 1010, 1087, 1097, 1118, 1127, 1165, 1204]}, "(0, 0, ζ)": {"ζ = 0": [0, 0, 0, 76, 92, 97, 103, 107, 118, 127, 130, 138, 139, 152, 164, 168, 168, 173, 184, 189, 192, 195, 200, 212, 215, 220, 232, 240, 257, 273, 294, 332, 333, 371, 398, 402, 431, 439, 451, 463, 493, 498, 507, 578, 592, 599, 599, 626, 640, 662, 663, 705, 707, 769, 772, 1000, 1012, 1068, 1089, 1116, 1125, 1178, 1218], "ζ = 1/4*": [29, 37, 46, 77, 87, 93, 105, 114, 118, 124, 128, 135, 141, 150, 161, 163, 169, 173, 177, 185, 191, 198, 202, 210, 218, 224, 228, 241, 261, 275, 293, 332, 334, 365, 403, 408, 427, 438, 443, 474, 491, 498, 504, 581, 592, 596, 599, 628, 639, 662, 666, 702, 709, 762, 778, 1001, 1011, 1070, 1089, 1115, 1126, 1180, 1218], "ζ = 1/2": [53, 60, 67, 72, 76, 94, 104, 116, 116, 127, 130, 138, 142, 143, 156, 162, 164, 172, 173, 180, 191, 196, 205, 208, 223, 226, 226, 239, 265, 277, 292, 330, 334, 362, 412, 413, 420, 435, 438, 484, 491, 493, 502, 586, 588, 595, 599, 630, 638, 664, 667, 701, 710, 758, 781, 1003, 1010, 1073, 1089, 1114, 1127, 1182, 1217]}}, "density_of_states": {"bin_width_cm-1": 100, "percent_of_modes": [9, 25, 16, 5, 12, 7, 8, 5, 0, 1, 6, 6, 1]}, "mean_frequency_cm-1": 426, "mean_frequency_by_element_cm-1": {"Tm": 127, "Cu": 207, "Te": 188, "S": 687, "O": 482}, "debye_temperature_of_the_mean_frequency_K": 818, "widest_gap_cm-1": 215, "branch_groups": [{"branches": 43, "range_cm-1": [0, 531], "kinetic_energy_percent": {"O": 61, "Tm": 14, "Te": 13}}, {"branches": 12, "range_cm-1": [577, 781], "kinetic_energy_percent": {"O": 85, "S": 11}}, {"branches": 2, "range_cm-1": [996, 1012], "kinetic_energy_percent": {"O": 98}}, {"branches": 2, "range_cm-1": [1056, 1098], "kinetic_energy_percent": {"O": 60, "S": 40}}, {"branches": 4, "range_cm-1": [1114, 1246], "kinetic_energy_percent": {"O": 57, "S": 43}}], "zero_point_energy_meV_per_atom": 79.3, "vibrational_free_energy_meV_per_atom": {"50 K": 79, "100 K": 77, "200 K": 67, "298 K": 50, "600 K": -36, "1000 K": -203}, "vibrational_entropy_J_per_K_mol_atoms": {"50 K": 1.7, "100 K": 5.7, "200 K": 13.5, "298 K": 19.9, "600 K": 33.9, "1000 K": 45.7}, "isochoric_heat_capacity_J_per_K_mol_atoms": {"50 K": 3.5, "100 K": 8.4, "200 K": 14.2, "298 K": 17.6, "600 K": 22.1, "1000 K": 23.8}, "isochoric_specific_heat_at_298_K_J_per_g_K": 0.391, "mean_on_site_force_constant_N_per_m": {"Tm": 208, "Cu": 207, "Te": 465, "S": 1235, "O": 305}, "rms_displacement_along_one_axis_at_298_K_Å": {"Tm": 0.077, "Cu": 0.083, "Te": 0.077, "S": 0.079, "O": 0.102}, "rms_displacement_along_one_axis_at_0_K_Å": {"Tm": 0.032, "Cu": 0.041, "Te": 0.033, "S": 0.041, "O": 0.06}, "rms_displacement_by_axis_at_298_K_Å": {"Tm": {"a": 0.076, "b": 0.076, "c": 0.079}, "Cu": {"a": 0.072, "b": 0.094, "c": 0.088}, "Te": {"a": 0.07, "b": 0.08, "c": 0.078}, "S": {"a": 0.082, "b": 0.077, "c": 0.077}, "O": {"a": 0.102, "b": 0.102, "c": 0.101}}}, "structure": {"cell": {"a": 5.127, "b": 7.77, "c": 8.042, "alpha": 62.46, "beta": 74, "gamma": 85.08}, "sites": [["Tm", "2i", 0.0657, 0.251, 0.5212], ["Cu", "1a", 0, 0, 0], ["Te", "2i", 0.4934, 0.7253, 0.1554], ["S", "2i", 0.2586, 0.7471, 0.7483], ["O", "2i", 0.1441, 0.7423, 0.9379], ["O", "2i", 0.1476, 0.585, 0.7354], ["O", "2i", 0.1763, 0.9237, 0.5915], ["O", "2i", 0.2491, 0.5575, 0.3911], ["O", "2i", 0.2513, 0.9273, 0.16], ["O", "2i", 0.2708, 0.1879, 0.7518], ["O", "2i", 0.4433, 0.2607, 0.2898]], "relaxed_in": "r²SCAN", "starting_structure": "a measured one from the Crystallography Open Database"}, "ground_state": {"method": "r²SCAN", "program": "our DFT code", "energy_above_hull_meV_per_atom": 0, "magnetic_order_without_4f_moments": "antiferromagnetic"}, "notes_on_the_results": {"notes": ["The zone's boundary is listed only where a wave doubles the cell. The softest mode there has 43% of its kinetic energy on Te, 27% on Tm and 19% on O.", "The forces are those of its calculated antiferromagnetic order at 0 K.", "The remaining notes are on the crystal's structure and ground state.", "Without a U, the gap in r²SCAN of a compound with moments on an open d shell can be several times too narrow."]}, "run_times": {"this_property": ["Our DFT code, r²SCAN single point, 308 runs (spin-polarised): from 43 s (42 atoms, 48 k-points) to 3.3 min (84 atoms, 24 k-points) on 16 vCPUs, summing to 9.5 h.", "Our DFT code, PBEsol+U single point, 3 runs (42 atoms, spin-polarised): from 28 s (3×3×3 k-mesh) to 88 s (100 k-points) on 16 vCPUs (AMD EPYC), summing to 2.6 min.", "Our DFT code, PBEsol+U search for the lowest filling of the orbitals (42 atoms, 8 k-points, spin-polarised, light settings): 54 s on 4 vCPUs (AMD EPYC).", "Our DFT code, PBEsol+U relaxation (42 atoms, 3×3×3 k-mesh, spin-polarised, 11 steps): 3.7 min on 16 vCPUs (AMD EPYC).", "Our DFT code, PBEsol+U single point with band energies, 2 runs (42 atoms, 100 k-points, spin-polarised): 2.0 min (bands at 60 k-points) and 3.0 min (bands at 98 k-points) on 16 vCPUs (AMD EPYC).", "Our DFT code, PBEsol+U DFPT permittivity and Born charges with their ground state (42 atoms, 36 k-points, 4×4×4 k-mesh for the field's response in a reduced basis, spin-polarised): 9.3 min on 32 vCPUs (AMD EPYC).", "phonopy, phonon spectrum and thermal properties from given force constants (21 atoms): 30 s on 4 vCPUs (Intel Xeon).", "phonopy, phonon density of states from given force constants (21 atoms): 11 s on 4 vCPUs (Intel Xeon).", "phonopy, phonon dispersion from given force constants (21 atoms): 3 s on 4 vCPUs (Intel Xeon).", "Together these used 160 vCPU-hours."]}}